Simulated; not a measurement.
{"formula": "PbO", "space_group": "Pbcm", "property": "point defect", "of": {"defect": "C on O's site"}, "method": {"name": "HSE06 supercell at one k-point, with the atoms held where r²SCAN+rVV10 left them after a search in PBEsol, and corrected for its size", "program": "VASP 6.6.1, with our DFT code for the band gap and the permittivities, and pydefect 0.10.1 for the correction", "known_error": "Only two deep acceptors' levels were checked, which were 0.06 and 0.13 eV deeper than measured."}, "notes": ["Charges from +4 to −2 were calculated, in a supercell of 64 atoms whose images lie 11.1 Å apart. There, at one mean-value k-point, away from Γ, VASP relaxed 25 defect structures with PBEsol, and then, with r²SCAN+rVV10, the best at each charge that the defect held. A relaxation stops, often at its first step in the second functional, once it is predicted to gain under 4 meV more in the first or 8 meV in the second, and that gain is counted. One that runs out of steps may have up to 50 meV left. The size correction (after Kumagai and Oba) uses a static permittivity of 9 to over 200 by axis.", "In such a compound of Pb, HSE06's gap may be too wide as well as too narrow, and the levels' depths err with it.", "The remaining notes are on the crystal's structure and ground state.", "The crystal's relaxation began in space group Pca2_1 with 8 atoms in the primitive cell, and ended within 0.03 Å of the higher symmetry of space group Pbcm.", "The gap in r²SCAN+rVV10 is typically 20 to 30% too narrow, by our tests.", "With spin–orbit coupling a gap in r²SCAN+rVV10 is usually too narrow, so it needn't be nearer the real one than the gap without."], "caution": "Some of these results are doubtful; see the notes after them.", "values": {"host_band_gap_eV": 2.96, "stable_charges": null, "transition_levels": [{"charges": "+4/+3", "above_valence_band_eV": 0.54, "below_conduction_band_eV": 2.41}, {"charges": "+3/-2", "above_valence_band_eV": null, "below_conduction_band_eV": null}]}, "structure": {"cell": {"a": 5.93, "b": 5.508, "c": 4.706}, "sites": [["Pb", "4d", 0.2298, 0.0109, 0.25], ["O", "4d", 0.1329, 0.407, 0.25]], "relaxed_in": "r²SCAN+rVV10", "starting_structure": "a calculated one from the Materials Project"}, "ground_state": {"method": "r²SCAN+rVV10", "program": "our DFT code", "energy_above_hull_meV_per_atom": 0, "magnetic_order": "none"}, "notes_on_the_results": {"notes": ["VASP then ran HSE06 on seven of the defect's structures and on the perfect cell, with the atoms held. Those are the states that were stable in r²SCAN or might become so, and the hybrid hasn't tested any other charge. The valence-band top is the perfect cell's highest level, moved by r²SCAN's step from its k-point to the true top, and the gap of 3.0 eV is HSE06's by our DFT code. These values leave out spin–orbit coupling, which narrows the ground state's gap by 0.12 eV.", "The study in r²SCAN has these doubts. The closed shell at a charge of 0 came out unstable beside a stable open one, from whose structure it wasn't started. So a lower form or spin of it may have been missed, and its energy and levels aren't settled. The hybrid ran only on its structures, so a level beside a charge of 0 isn't settled here either.", "As the Fermi level rises through the gap, the defect's charge seems to go from +4 to +3, then −2. (+4/+3) lies 0.54 eV above the valence-band top and 2.41 eV below the conduction-band bottom. (+3/−2) isn't settled, and came out 2.13 eV above the valence-band top and 0.83 eV below the conduction-band bottom. It takes more than one electron at once (negative U), and there the charge +2 lies 0.36 eV higher, +1 lies 0.18 eV higher, 0 lies 0.27 eV higher and −1 lies 0.10 eV higher.", "Counting from the valence-band top, the study from r²SCAN+rVV10's energies, in the same gap, has (+4/+3) at 0.58 eV; (+3/−1) at 1.99 eV; (−1/−2) at 2.02 eV. Not all of that study's levels are settled.", "At a charge of −2, it has 4 Pb at 2.29 to 2.34 Å, where O had 4 Pb at 2.23 to 2.46 Å. At a charge of +3, with one unpaired electron and 73% of the atoms' spin on two Pb, one C and two O, it has 2 O at 1.31 Å and 1 Pb at 2.35 Å, where O had 4 Pb at 2.23 to 2.46 Å (of which 3 Pb are now 2.60 to 4.53 Å away), and lies 1.9 Å off the site, and one Pb atom has moved 0.9 Å away from the defect's site. At a charge of +4, it has 1 O at 1.15 Å, where O had 4 Pb at 2.23 to 2.46 Å (of which 4 Pb are now 2.75 to 3.80 Å away), and lies 1.4 Å off the site, and 2 Pb atoms have moved 0.8 to 0.9 Å away from the defect's site.", "At a charge of +1, HSE06 leaves a force of 0.8 eV/Å, net of any in the perfect cell, on an atom of a localised state that misses being stable by 0.18 eV, so that state might gain up to some tenths of an eV by relaxing.", "No charge more positive than +4 was calculated, though it may reach one, so a level may be missing. Only the nearest neighbours are listed, so longer bonds may be left out."]}, "run_times": {"this_property": ["Our DFT code, r²SCAN single point, 2 runs (8 atoms): 5 s (72 k-points) and 8 s (240 k-points) on 4 vCPUs (AMD EPYC 9R45).", "Our DFT code, r²SCAN single point with band energies, 4 runs (8 atoms): from 6 s (72 k-points, bands at 15 k-points) to 11 s (72 k-points, bands at 91 k-points) on 4 vCPUs, summing to 37 s.", "Our DFT code, r²SCAN single point with band energies (8 atoms, 72 k-points, bands at 49 k-points): 4 s on 16 vCPUs (AMD EPYC).", "Our DFT code, HSE06 single point with band energies (8 atoms, 64 k-points, bands at 5 k-points): 53 s on 16 vCPUs (AMD EPYC).", "Our DFT code, r²SCAN DFPT Γ-point phonons, permittivity and Born charges with their ground state (8 atoms, 96 k-points, further k-points of its own for the field's response): 1.8 min on 4 vCPUs (Intel Xeon Platinum 8375C).", "Our DFT code, r²SCAN DFPT Γ-point phonons with their ground state (8 atoms, 384 k-points): 72 s on 4 vCPUs (AMD EPYC 9R45).", "pydefect, finite-size charge corrections, 32 runs: 2 to 4 s each on 4 vCPUs, summing to 88 s.", "Its runs, timed or not, include those on the perfect crystal, and the semilocal search for the defect's structures."]}}